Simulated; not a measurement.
{"formula": "CaCo2As2", "space_group": "P4/nmm", "property": "Bader charges", "method": {"name": "r²SCAN, with Bader's analysis of the density", "program": "our DFT code", "known_error": "In our tests on over 100 crystals, our DFT code's and VASP's mean charges of an element differed by 0.01 e in the median, and by about 0.3 e at most, in perchlorates, where our DFT code's match a calculation with all the electrons."}, "notes": ["Sites are numbered by element in the order of the structure's list, and are given only where an element's atoms differ by 0.05 e or more.", "A Bader charge is not an oxidation state: in a salt it's usually smaller, and in an alloy it also counts how the atoms share the space.", "Our own script averages the atoms' charges, and gives any maximum of the density on a bond between two like atoms of a non-metal or metalloid to those atoms.", "Electrons between the atoms, as in an electride, count as an atom's unless the density has a maximum there.", "The remaining notes are on the crystal's structure and ground state.", "r²SCAN puts the magnetic metals Cr, Fe and Co too low in energy beside many of their compounds, so one that has been made can seem unstable, most of all where that element is among its competing phases.", "r²SCAN can give a metal moments that are too large, or that the real one lacks, and can choose the wrong order."], "caution": "The crystal's structure or ground state is in some doubt; see the notes after the results.", "structure": {"origin_choice": 2, "cell": {"a": 4.098, "c": 9.597}, "sites": [["Ca", "2c", 0.25, 0.25, 0.257], ["Co", "2a", 0.75, 0.25, 0], ["Co", "2c", 0.25, 0.25, 0.6136], ["As", "2b", 0.75, 0.25, 0.5], ["As", "2c", 0.25, 0.25, 0.8587]], "relaxed_in": "r²SCAN", "starting_structure": "a calculated one from the Open Quantum Materials Database"}, "values": {"mean_charges_e": {"Ca": 1.39, "Co": 0.0, "As": -0.69}, "charges_of_unlike_sites_e": {"Co1": 0.15, "Co2": -0.16, "As1": -0.45, "As2": -0.94}, "mean_basin_volumes_Å3": {"Ca": 12.8, "Co": 13.6, "As": 20.3}}, "ground_state": {"method": "r²SCAN", "program": "our DFT code", "energy_above_hull_meV_per_atom": 63, "magnetic_order": "antiferromagnetic"}, "notes_on_the_results": {"notes": ["The remaining notes are on the crystal's structure and ground state.", "Another structure of this formula, one from the Materials Project in space group I4/mmm, lies 62 meV per atom below the crystal.", "In its magnetic order, a distortion strains the crystal by up to 0.4%, which is averaged out in the structure that is given."]}, "run_times": {"this_property": ["Our DFT code, r²SCAN single point with Bader charges (20 atoms, 288 k-points, spin-polarised): 1.8 min on 16 vCPUs (AMD EPYC)."]}}